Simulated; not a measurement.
{"formula": "SrMnPdAs2", "space_group": "I-4m2", "property": "Bader charges", "method": {"name": "r²SCAN, with Bader's analysis of the density", "program": "our DFT code", "known_error": "In our tests on over 100 crystals, our DFT code's and VASP's mean charges of an element differed by 0.01 e in the median, and by about 0.3 e at most, in perchlorates, where our DFT code's match a calculation with all the electrons."}, "notes": ["Sites are numbered by element in the order of the structure's list, and are given only where an element's atoms differ by 0.05 e or more.", "A range is over the atoms of one site, which the magnetic order or its distortion makes unlike.", "A Bader charge is not an oxidation state: in a salt it's usually smaller, and in an alloy it also counts how the atoms share the space.", "Our own script averages the atoms' charges, and gives any maximum of the density on a bond between two like atoms of a non-metal or metalloid to those atoms.", "Electrons between the atoms, as in an electride, count as an atom's unless the density has a maximum there.", "The remaining notes are on the crystal's structure and ground state.", "r²SCAN can give a metal moments that are too large, or that the real one lacks, and can choose the wrong order."], "caution": "The crystal's structure or ground state is in some doubt; see the notes after the results.", "structure": {"cell": {"a": 4.208, "c": 11.728}, "sites": [["Sr", "2a", 0, 0, 0], ["Mn", "2c", 0, 0.5, 0.25], ["Pd", "2d", 0, 0.5, 0.75], ["As", "4e", 0, 0, 0.3712]], "relaxed_in": "r²SCAN", "starting_structure": "a calculated one from the Alexandria database"}, "values": {"mean_charges_e": {"Sr": 1.44, "Mn": 0.83, "Pd": -0.45, "As": -0.91}, "charges_of_unlike_sites_e": {"As": {"from": -0.94, "to": -0.89}}, "mean_basin_volumes_Å3": {"Sr": 19.1, "Mn": 13.3, "Pd": 20.4, "As": 25.5}}, "ground_state": {"method": "r²SCAN", "program": "our DFT code", "energy_above_hull_meV_per_atom": 53, "magnetic_order": "antiferromagnetic"}, "notes_on_the_results": {"notes": ["The remaining notes are on the crystal's structure and ground state.", "In its magnetic order, a distortion shifts atoms by up to 0.06 Å, which is averaged out in the structure that is given."]}, "run_times": {"this_property": ["Our DFT code, r²SCAN single point with Bader charges (20 atoms, 288 k-points, spin-polarised): 1.9 min on 16 vCPUs (AMD EPYC)."]}}